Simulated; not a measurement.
{"formula": "Pb6PoS5", "space_group": "C2/m", "property": "orbital make-up of the electronic states", "method": {"name": "r²SCAN+rVV10, with Löwdin's projections of the states", "program": "our DFT code", "known_error": "In our tests on 61 crystals, our DFT code and VASP agreed within 0.05 eV on a centre and 1 point on a share nine times in ten, but another choice of orbitals often changes a share by 10 to 60% of itself, and typically moves a centre by 0.1 eV, or by 0.3 for an early metal's d and 0.7 for a metal's p."}, "notes": ["Our DFT code projects the states on free atoms' orbitals, made orthogonal by Löwdin's method, and our own script averages over energy, so counts and shares are approximate.", "A shell's centre is the mean energy of the middle 80% of its filled states, over all its element's atoms, and its marks are the means around their 10% and 90% points. Its count includes its share of the bonds, so a formally empty shell has one too.", "Energies are from the valence-band top, and states are counted down to −17 eV. A shell may have gaps between its marks, so its centre is a mean and needn't be a level. Weight in a distant band can pull a mark far out, and the centre too.", "The shares of the highest filled and the lowest empty state are means over any states that are degenerate with them. Those within 0.3 eV can differ, since a flatter band nearby can outweigh that state.", "The rest of the states lies in shells that aren't named, such as most elements' outer s, or in no orbital, as between the atoms.", "These states are calculated without spin–orbit coupling, which would split Pb 6p and Po 6p, and could mix or swap the make-up of the band edges.", "The remaining notes are on the crystal's structure and ground state.", "Nearly all the compounds of Po from which the hull is built are copies of like elements' compounds, so a missing competing phase is likelier than usual.", "Without spin–orbit coupling, the gap in r²SCAN+rVV10 of a compound of Pb, Bi or Po can be far wider than the real one, as it is in PbTe and Bi₂Te₃.", "With spin–orbit coupling a gap in r²SCAN+rVV10 is usually too narrow, so it needn't be nearer the real one than the gap without."], "structure": {"cell": {"a": 7.407, "b": 12.927, "c": 7.425, "beta": 109.87}, "sites": [["Pb", "4i", 0.2627, 0, 0.7336], ["Pb", "8j", 0.2353, 0.3227, 0.7435], ["Po", "2a", 0, 0, 0], ["S", "2d", 0, 0.5, 0.5], ["S", "4g", 0, 0.3284, 0], ["S", "4h", 0, 0.1573, 0.5]], "relaxed_in": "r²SCAN+rVV10", "starting_structure": "a guess, made by putting other elements into another crystal's structure, with its cell estimated from like compounds, by learned potentials and a fit to DFT's volumes"}, "values": {"filled_shells": {"Pb 6s": {"electrons_per_atom": 1.9, "centre_eV": -7.61, "lower_mark_eV": -9.8, "upper_mark_eV": -1.8}, "Pb 6p": {"electrons_per_atom": 1.6, "centre_eV": null, "lower_mark_eV": null, "upper_mark_eV": -1.6}, "Po 6p": {"electrons_per_atom": 4.3, "centre_eV": -2.11, "lower_mark_eV": -6.1, "upper_mark_eV": -0.7}, "S 3p": {"electrons_per_atom": 4.7, "centre_eV": -2.74, "lower_mark_eV": -5.6, "upper_mark_eV": -1.2}}, "shares_within_0.3_eV_of_the_valence_band_top_percent": {"S 3p": 42, "Po 6p": 24, "Pb 6s": 23, "Pb 6p": 9, "the rest": 3}, "shares_within_0.3_eV_of_the_conduction_band_bottom_percent": {"Pb 6p": 70, "S 3p": 5, "Pb 6s": 2, "Po 6p": 1, "the rest": 22}, "shares_of_the_highest_filled_state_percent": {"S 3p": 42, "Po 6p": 28, "Pb 6s": 26, "Pb 6p": 2, "the rest": 1}, "shares_of_the_lowest_empty_state_percent": {"Pb 6p": 75, "the rest": 25}}, "ground_state": {"method": "r²SCAN+rVV10", "program": "our DFT code", "energy_above_hull_meV_per_atom": 39, "magnetic_order": "none"}, "notes_on_the_results": {"notes": ["Part of Pb 6p lies far down, among the s bands, which pull its lower mark down to −12.8 eV, and can pull its centre too, which comes out at −4.31 eV, so neither is given as a value."]}, "run_times": {"this_property": ["Our DFT code, r²SCAN+rVV10 single point with density of states (12 atoms, 5×5×5 k-mesh, 648-point k-mesh for the density of states): 44 s on 16 vCPUs (Intel Xeon)."]}}